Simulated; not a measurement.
{"formula": "Zr3Zn3N", "space_group": "Fd-3m", "property": "pair of antisites", "of": {"defect": "Zn and Zr on each other's sites", "charge": 0}, "method": {"name": "r²SCAN supercell, relaxed in a fixed cell", "program": "dft", "known_error": "It wasn't checked against measurement; in seven tests a larger cell changed it by up to 0.34 eV, and may change it by more where the two atoms aren't neighbours or leave their sites."}, "notes": ["Two nearby atoms of unlike elements, from among Zn and Zr, were exchanged in a supercell of 56 atoms that repeats every 8.5 Å, and all atoms were relaxed in the fixed cell.", "An element's sites are numbered in the order in which the structure lists them."], "values": {"energy_to_exchange_two_nearby_atoms_eV": 3.26}, "structure": {"origin_choice": 2, "cell": {"a": 12.081}, "sites": [["Zr", "48f", 0.4377, 0.125, 0.125], ["Zn", "16c", 0, 0, 0], ["Zn", "32e", 0.2051, 0.2051, 0.2051], ["N", "16d", 0.5, 0.5, 0.5]], "relaxed_in": "r²SCAN", "starting_structure": "a calculated one from the Materials Project"}, "ground_state": {"method": "r²SCAN", "program": "dft", "energy_above_hull_meV_per_atom": 0, "magnetic_order": "none"}, "notes_on_the_results": {"notes": ["The cheapest pair is Zn1–Zr (3.11 Å), whose exchange takes 3.26 eV.", "The mean distance to the atoms that were nearest to each site goes from 2.59 to 2.73 Å with Zr on Zn1's site (6 Zn) and from 2.26 to 2.40 Å with Zn on Zr's site (2 N).", "It has a moment of 1.62 μB.", "A learned potential (PET-OMat) gave DFT its first guesses, and found no other low minimum by pushing the atoms around this pair, leaving aside any in which it goes back. Also relaxed: Zn2–Zr (3.13 Å), 0.12 eV higher; Zn2–Zr (2.91 Å), 0.29 eV higher. Part of that comparison is only on the relaxation's coarser k-points."]}, "run_times": {"this_property": ["The learned potential PET-OMat, relaxations of a supercell with an antisite pair (56 atoms, 3 defect positions): 26 s on 16 vCPUs (AMD EPYC).", "r²SCAN relaxation in a fixed cell, 5 runs (56 atoms, 25 k-points): from 59 s (4 steps) to 3.9 min (spin-polarised, 4 steps) on 16 vCPUs (AMD EPYC), summing to 9.4 min.", "r²SCAN single point, 10 runs: from 24 s (28 atoms, 400 k-points) to 6.0 min (56 atoms, 25 k-points, spin-polarised) on 16 vCPUs (AMD EPYC), summing to 32 min.", "r²SCAN single point (28 atoms, 50 k-points): 19 s on 4 vCPUs (AMD EPYC).", "r²SCAN single point (56 atoms, 200 k-points, spin-polarised): 9.2 min on 32 vCPUs (AMD EPYC).", "Together these used 16 vCPU-hours.", "Its runs, timed or not, include those on the perfect crystal."]}}